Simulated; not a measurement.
{"material": "MgRh", "structure_type": "space group Pm-3m", "space_group": "Pm-3m (221)", "method": "Plane-wave PAW DFT, on a perfect, fully ordered crystal. r²SCAN, PBEsol and RPBE each relaxed it at 0 K within its space group, and searched its primitive cell for a lower electronic or magnetic state. Each keeps its own lattice. The main method is r²SCAN, whose lattice and moments any further method takes, with no such search. Spin–orbit coupling is left out unless it's named. Each film or square line is a flawless single crystal at 295 K, with the bulk's bands, and with walls that are assumed to scatter every electron diffusely. Grain boundaries, liners, surface states and confinement are left out, so the narrowest widths only show that model's limit. It's solved in the relaxation-time approximation, in which each state takes the transport time of the nearest patch of the Fermi surface in the bulk's full Boltzmann solution for scattering by phonons. A mean is over 192 evenly spread orientations, as for long grains in series.", "lab_check": "This model passed its lab check on elemental metals' films. With diffuse faces the main method differed from 16 measured rises in resistivity of thin single-crystal films, of 6 elemental metals and nearly all from one laboratory, by 39% on average (12 too low), where our limit for passing is 50%, and gave about half of the one magnet's. It differed from 12 less certain values by a factor of 1.5 on average. An earlier study of this model missed a stricter limit on more films. Lines are unchecked. No compound has a firm check.", "conventional_cell_by_method": {"r²SCAN": {"a_A": 3.0904}, "PBEsol": {"a_A": 3.083}, "RPBE": {"a_A": 3.1528}}, "primitive_cell_in_r²SCAN": {"vectors_A": [[3.0904, 0.0, 0.0], [0.0, 3.0904, 0.0], [0.0, 0.0, 3.0904]], "fractional_sites": [["Mg", 0.0, 0.0, 0.0], ["Rh", 0.5, 0.5, 0.5]]}, "largest_difference_from_a_fuller_solution_on_the_Cartesian_axes_at_5_to_20_nm_percent": {"r²SCAN": 0.1, "PBEsol": 1.0, "RPBE": 0.5, "r²SCAN with spin–orbit coupling": 0.2}, "widths_nm": [2, 3, 4, 5, 7, 10, 15, 20, 30, 50], "mean_resistivity_uohm_cm": {"r²SCAN": {"bulk": 4.22, "film": [19.7, 15.2, 12.7, 11.2, 9.38, 7.91, 6.7, 6.07, 5.42, 4.91], "line": [41.7, 29.4, 23.2, 19.4, 15.1, 11.8, 9.22, 7.92, 6.61, 5.59]}, "PBEsol": {"bulk": 4.97, "film": [20.7, 16.1, 13.6, 12.0, 10.2, 8.66, 7.43, 6.8, 6.15, 5.65], "line": [42.1, 29.9, 23.8, 20.1, 15.8, 12.5, 9.9, 8.61, 7.32, 6.32]}, "RPBE": {"bulk": 5.0, "film": [21.5, 16.6, 14.0, 12.4, 10.4, 8.87, 7.59, 6.92, 6.25, 5.71], "line": [44.2, 31.3, 24.8, 20.9, 16.4, 12.9, 10.2, 8.84, 7.48, 6.42]}, "r²SCAN with spin–orbit coupling": {"bulk": 4.39, "film": [20.0, 15.4, 13.0, 11.4, 9.58, 8.1, 6.88, 6.25, 5.6, 5.08], "line": [42.0, 29.6, 23.4, 19.6, 15.3, 12.0, 9.4, 8.1, 6.79, 5.77]}}, "least_and_most_of_the_orientations_tried_in_r²SCAN_uohm_cm": {"film": {"5 nm": [9.25, 12.9], "10 nm": [6.99, 8.69], "20 nm": [5.67, 6.42]}, "line": {"5 nm": [16.7, 21.4], "10 nm": [10.5, 12.6], "20 nm": [7.26, 8.23]}}, "by_top_face_in_r²SCAN_uohm_cm": {"(001), with the current along [100]": {"film": {"5 nm": 10.9, "10 nm": 7.68, "20 nm": 5.91}, "line": {"5 nm": 16.8, "10 nm": 10.6, "20 nm": 7.37}}, "(001), with the current at right angles to [100]": {"film": {"5 nm": 10.9, "10 nm": 7.68, "20 nm": 5.91}, "line": {"5 nm": 16.8, "10 nm": 10.6, "20 nm": 7.38}}, "(110), with the current along [001]": {"film": {"5 nm": 9.25, "10 nm": 6.99, "20 nm": 5.67}, "line": {"5 nm": 16.7, "10 nm": 10.5, "20 nm": 7.26}}, "(110), with the current at right angles to [001]": {"film": {"5 nm": 12.3, "10 nm": 8.55, "20 nm": 6.39}, "line": {"5 nm": 21.4, "10 nm": 12.6, "20 nm": 8.23}}, "(111), with the current along [10-1]": {"film": {"5 nm": 12.5, "10 nm": 8.53, "20 nm": 6.34}, "line": {"5 nm": 21.4, "10 nm": 12.6, "20 nm": 8.22}}, "(111), with the current at right angles to [10-1]": {"film": {"5 nm": 12.5, "10 nm": 8.53, "20 nm": 6.34}, "line": {"5 nm": 18.8, "10 nm": 11.6, "20 nm": 7.88}}}, "mean_resistivity_of_a_10_nm_line": {"range_across_methods_as_percent_of_their_mean": 9.0, "over_copper's_in_the_same_functional": {"r²SCAN": 1.45, "PBEsol": 1.55, "RPBE": 1.49, "r²SCAN with spin–orbit coupling": 1.48}}, "mean_resistivity_of_a_5_nm_line": {"range_across_methods_as_percent_of_their_mean": 7.4, "over_copper's_in_the_same_functional": {"r²SCAN": 1.34, "PBEsol": 1.4, "RPBE": 1.35, "r²SCAN with spin–orbit coupling": 1.35}}, "run_times": ["r²SCAN relaxation of the crystal, with a search for lower electronic states, in the DFT code (2 atoms): 21 s on 32 vCPUs (AMD EPYC 9755).", "PBEsol relaxation of the crystal, with a search for lower electronic states, in the DFT code (2 atoms): 21 s on 32 vCPUs (AMD EPYC 9755).", "RPBE relaxation of the crystal, with a search for lower electronic states, in the DFT code (2 atoms): 23 s on 32 vCPUs (AMD EPYC).", "r²SCAN phonons and phonon-limited resistivity, in the DFT code (2 atoms): 177 s on 32 vCPUs (AMD EPYC).", "PBEsol phonons and phonon-limited resistivity, in the DFT code (2 atoms): 123 s on 32 vCPUs (AMD EPYC 9755).", "RPBE phonons and phonon-limited resistivity, in the DFT code (2 atoms): 58 s on 32 vCPUs (AMD EPYC).", "r²SCAN with spin–orbit coupling phonons and phonon-limited resistivity, in the DFT code (2 atoms): 600 s on 32 vCPUs (AMD EPYC 9755)."]}